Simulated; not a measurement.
{"material": "amorphous SiO₂/largely crystalline HfO₂ with an oxide layer of 50% Ce and 50% Zr", "family": "dipole layers between amorphous silica and largely crystalline hafnia", "design": {"dopant": "Ce", "codopant": "Zr", "share": 50}, "added_cations_1e14_per_cm2": {"Ce": 3.63, "Zr": 3.63}, "method": "Learned potentials made this structure. NEP89 quenched the two films, and PET-MAD relaxed them, and then, with every mass set to 25 u, melted the middle of the stack at 5000 K, held it at 3200 K for 4.5 ps, cooled it to 1400 K in 9 ps and then to 100 K, and relaxed it. r²SCAN at 500 eV (PAW, Γ point, dipole correction) then relaxed it for up to 12 steps, towards 0.12 eV/Å. Atoms tagged 0 stayed where the potentials put them, and those tagged 2 moved as one body. The undoped stacks' and crystalline oxides' values were calculated beforehand in the DFT code, with the same PAW files. A threshold shift is the vacuum step of a blank, which is the same stack with a layer of HfO₂, less this stack's.", "check_against_measurements": "This method missed its check: for six elements, differences between mean shifts were 0.32 V off, where 0.25 was allowed and predicting no change gives 0.44. That supports a large change's direction, and not its size. The other quantities are unchecked. No measured shift was compared for Ce. No measured shift was compared for Zr.", "limits": "There is no silicon channel, gate metal or fixed charge, and the layer was put at the interface by hand. The potentials have no explicit long-range electrostatics. PET-MAD's energies favour large dipoles more than r²SCAN's do, so it probably exaggerates differences between layers. The slab's free faces can set its gap. The melt's height is fixed by an assumed volume for each oxide, which the added thickness mostly repeats.", "note": "This is one small glass. Its step scatters from glass to glass by 0.6 to 1.2 V, depending on the layer, so only the mean of many is a prediction. A state's shares are as the DFT code divides it among the atoms, and another division would give other shares.", "zero_of_the_shifts": "The blank only adds HfO₂ to HfO₂, which should shift nothing, yet its vacuum step lies 0.26 ± 0.05 V from that of the stack with no layer, for an unknown cause. So the zero of these shifts is unsure by about that much, and those from the blank were mostly more negative than the measured ones.", "threshold_shift_of_all_cells_V": {"mean": -0.404, "standard_error": 0.06, "cells": 124, "mean_from_the_stack_with_no_layer": -0.144}, "r2SCAN": {"vacuum_step_hafnia_less_silica_eV": -0.663, "slab_gap_eV": 1.24, "highest_filled_state_shares": {"O": 0.93, "Si": 0.0, "Hf": 0.06, "Ce": 0.0, "Zr": 0.0}, "lowest_empty_state_shares": {"O": 0.03, "Si": 0.0, "Hf": 0.0, "Ce": 0.97, "Zr": 0.0}, "threshold_shift_V": -0.926, "largest_force_left_eV_per_angstrom": 0.103, "dopants": {"Ce": {"effective_coordination_number": 4.85, "oxygen_bond_angstrom": 2.206, "share_of_its_oxygens_on_Si": 0.6, "share_of_its_oxygens_on_Hf": 0.45}, "Zr": {"effective_coordination_number": 5.6, "oxygen_bond_angstrom": 2.108, "share_of_its_oxygens_on_Si": 0.37, "share_of_its_oxygens_on_Hf": 0.53}}, "Si_O_Si_bridges": 39, "oxygens_on_one_Si": 18, "O_O_bonds": 0}, "structure_from_the_learned_potentials": {"cell_angstrom": [10.5, 10.5, 29.0], "elements": "O Si O O Si O O O O O O O Si Si O O Si Si O O Si O O O O O O Si Si O Si Si O Si Si Si O Si O O O Si Si O O O O O Si Si O O Si Si O O O O O O Si O O O O Si O O O O Si O O O O Hf O O Hf O O O O O O O Hf O O O O O O Hf O O O O Hf O O O Hf Hf O O Hf Hf O O O O O O O O Hf O Hf O Hf Hf O Hf O Hf O Hf O Hf Hf O Hf O O Hf O Hf Hf O O Hf O Hf Ce O O Zr O O Zr O O Ce Zr O O Ce O Zr O O Ce O O O O O", "tags": "111010100010011100000100100111111011000101011111000100100001010010110010122222112211112221212122112212111122211111121222122221212111212122211211111111111111111111111111", "positions_angstrom": [[1.236, 2.338, 10.567], [9.756, 9.51, 11.174], [9.373, 2.539, 11.512], [10.174, 3.996, 5.036], [5.802, 3.618, 12.124], [6.128, 1.006, 5.514], [5.278, 1.368, 9.711], [4.032, 7.667, 8.138], [0.287, 7.834, 7.352], [8.171, 8.088, 7.702], [1.863, 8.251, 18.94], [9.475, 1.37, 5.428], [5.433, 10.312, 6.408], [2.897, 6.378, 10.891], [9.675, 8.83, 9.693], [8.557, 0.063, 11.583], [9.619, 8.668, 8.102], [2.504, 10.096, 6.67], [2.319, 4.42, 5.415], [2.261, 8.677, 5.868], [0.765, 8.012, 5.808], [6.927, 6.867, 9.859], [1.303, 0.606, 6.297], [10.314, 9.224, 5.197], [3.046, 9.63, 13.395], [5.412, 8.695, 6.091], [7.575, 3.194, 5.338], [1.62, 1.064, 11.596], [4.605, 0.29, 10.756], [2.748, 1.991, 15.363], [5.994, 6.571, 11.229], [8.123, 1.597, 11.213], [10.196, 4.203, 9.645], [4.936, 7.294, 6.833], [1.668, 2.368, 16.547], [0.091, 3.458, 11.023], [6.409, 2.52, 7.641], [6.594, 1.3, 8.702], [6.242, 6.45, 7.28], [4.494, 6.369, 10.634], [8.523, 5.543, 8.26], [9.371, 8.954, 15.806], [10.264, 0.127, 6.081], [7.902, 1.446, 9.58], [2.336, 5.023, 10.203], [1.546, 1.464, 13.136], [0.483, 1.292, 16.448], [2.323, 7.729, 10.107], [9.132, 2.937, 5.745], [0.816, 5.0, 5.668], [6.099, 10.469, 7.891], [4.382, 9.362, 10.05], [6.217, 2.586, 6.015], [9.75, 4.507, 8.134], [9.798, 8.255, 12.168], [9.269, 3.171, 7.349], [0.504, 5.069, 7.267], [4.152, 6.164, 5.957], [0.719, 6.55, 5.104], [0.687, 10.307, 11.218], [3.755, 4.588, 6.188], [5.434, 0.07, 12.072], [2.544, 9.824, 8.262], [3.454, 4.271, 7.751], [4.813, 8.523, 15.562], [7.463, 6.754, 8.273], [2.493, 6.401, 12.463], [6.896, 2.413, 11.89], [3.888, 0.28, 6.268], [4.923, 3.544, 5.689], [3.265, 8.641, 9.151], [9.679, 10.195, 7.544], [4.357, 9.156, 18.163], [2.941, 2.433, 21.944], [0.215, 2.425, 22.138], [4.345, 7.675, 22.434], [2.973, 0.676, 23.895], [8.225, 0.677, 23.895], [7.026, 4.218, 17.082], [6.88, 9.02, 18.151], [0.209, 5.922, 22.143], [8.219, 4.176, 23.909], [9.783, 7.498, 20.322], [3.468, 4.7, 15.308], [0.727, 5.584, 14.479], [1.609, 6.379, 17.335], [9.592, 4.172, 22.434], [2.969, 4.174, 23.904], [0.534, 0.67, 23.953], [4.894, 3.277, 13.436], [2.932, 5.919, 21.947], [10.004, 9.191, 17.292], [8.182, 5.919, 21.948], [8.315, 6.11, 19.814], [8.192, 2.435, 21.948], [0.216, 9.42, 22.135], [9.5, 0.429, 20.402], [1.644, 0.472, 19.631], [1.683, 2.424, 23.526], [8.222, 7.673, 23.899], [2.349, 10.038, 16.681], [5.78, 7.679, 23.964], [0.075, 0.376, 18.231], [10.362, 5.626, 16.323], [4.683, 3.592, 10.934], [9.756, 6.053, 18.316], [4.345, 4.176, 22.433], [6.934, 2.428, 23.531], [5.461, 9.424, 22.142], [1.168, 3.884, 16.369], [6.79, 0.906, 20.079], [7.129, 3.105, 18.726], [8.788, 4.531, 16.372], [4.033, 3.455, 19.78], [6.837, 5.896, 18.374], [0.53, 7.673, 23.959], [2.029, 2.574, 19.9], [5.785, 0.676, 23.956], [9.597, 7.671, 22.431], [5.778, 4.176, 23.962], [7.844, 9.787, 19.804], [4.351, 0.678, 22.43], [2.97, 7.672, 23.901], [6.929, 5.925, 23.534], [5.466, 2.428, 22.141], [5.325, 2.024, 19.029], [5.458, 5.927, 22.147], [3.139, 9.547, 19.809], [2.939, 9.423, 21.945], [0.89, 6.527, 19.343], [6.034, 9.84, 16.47], [6.444, 5.124, 11.937], [1.682, 9.42, 23.526], [6.767, 3.107, 15.466], [8.191, 9.423, 21.946], [8.678, 2.297, 19.765], [0.528, 4.171, 23.96], [9.602, 0.672, 22.428], [6.932, 9.424, 23.528], [9.11, 4.265, 20.342], [10.401, 9.652, 14.675], [1.678, 5.92, 23.53], [5.375, 1.085, 17.266], [5.593, 7.576, 18.871], [0.733, 7.499, 13.529], [1.693, 4.668, 19.539], [2.551, 2.387, 17.932], [5.045, 2.322, 15.308], [5.004, 3.564, 17.244], [2.002, 8.07, 15.085], [1.778, 10.436, 14.807], [7.118, 7.752, 20.236], [5.862, 7.722, 12.374], [2.281, 4.173, 13.799], [2.93, 8.122, 16.863], [4.264, 6.575, 17.657], [7.838, 9.435, 15.638], [3.271, 3.269, 9.555], [3.132, 0.959, 10.963], [4.958, 9.218, 13.501], [0.088, 2.409, 19.068], [8.607, 0.735, 18.267], [3.235, 4.709, 17.639], [4.273, 7.823, 20.353], [4.183, 0.765, 20.242], [9.603, 7.355, 15.467], [5.484, 0.413, 14.732], [0.683, 4.247, 12.263]]}, "structure_after_r2SCAN": {"cell_angstrom": [10.5, 10.5, 29.0], "elements": "O Si O O Si O O O O O O O Si Si O O Si Si O O Si O O O O O O Si Si O Si Si O Si Si Si O Si O O O Si Si O O O O O Si Si O O Si Si O O O O O O Si O O O O Si O O O O Si O O O O Hf O O Hf O O O O O O O Hf O O O O O O Hf O O O O Hf O O O Hf Hf O O Hf Hf O O O O O O O O Hf O Hf O Hf Hf O Hf O Hf O Hf O Hf Hf O Hf O O Hf O Hf Hf O O Hf O Hf Ce O O Zr O O Zr O O Ce Zr O O Ce O Zr O O Ce O O O O O", "tags": "111010100010011100000100100111111011000101011111000100100001010010110010122222112211112221212122112212111122211111121222122221212111212122211211111111111111111111111111", "positions_angstrom": [[1.367, 2.36, 10.581], [9.909, 9.518, 11.166], [9.513, 2.532, 11.442], [10.174, 3.996, 5.036], [5.983, 3.68, 12.022], [6.128, 1.006, 5.514], [5.251, 1.403, 9.646], [4.032, 7.667, 8.138], [0.287, 7.834, 7.352], [8.171, 8.088, 7.702], [2.506, 8.327, 18.86], [9.475, 1.37, 5.428], [5.433, 10.312, 6.408], [3.053, 6.385, 10.862], [9.764, 8.828, 9.694], [8.72, 0.08, 11.561], [9.619, 8.668, 8.102], [2.504, 10.096, 6.67], [2.319, 4.42, 5.415], [2.261, 8.677, 5.868], [0.765, 8.012, 5.808], [7.019, 6.928, 9.843], [1.303, 0.606, 6.297], [10.314, 9.224, 5.197], [3.44, 9.83, 13.318], [5.412, 8.695, 6.091], [7.575, 3.194, 5.338], [1.737, 1.099, 11.628], [4.689, 0.31, 10.739], [3.305, 2.081, 15.23], [6.14, 6.621, 11.21], [8.253, 1.596, 11.171], [10.281, 4.212, 9.626], [4.936, 7.294, 6.833], [2.257, 2.474, 16.431], [0.219, 3.5, 11.019], [6.409, 2.52, 7.641], [6.594, 1.3, 8.702], [6.242, 6.45, 7.28], [4.639, 6.447, 10.614], [8.523, 5.543, 8.26], [9.807, 8.996, 15.818], [10.264, 0.127, 6.081], [7.915, 1.407, 9.562], [2.509, 5.0, 10.23], [1.683, 1.481, 13.169], [1.048, 1.43, 16.304], [2.377, 7.704, 10.117], [9.132, 2.937, 5.745], [0.816, 5.0, 5.668], [6.099, 10.469, 7.891], [4.368, 9.391, 10.061], [6.217, 2.586, 6.015], [9.75, 4.507, 8.134], [9.99, 8.303, 12.206], [9.269, 3.171, 7.349], [0.504, 5.069, 7.267], [4.152, 6.164, 5.957], [0.719, 6.55, 5.104], [0.856, 10.314, 11.2], [3.755, 4.588, 6.188], [5.751, 0.113, 11.877], [2.544, 9.824, 8.262], [3.454, 4.271, 7.751], [5.217, 8.66, 15.422], [7.463, 6.754, 8.273], [2.736, 6.416, 12.446], [7.062, 2.474, 11.829], [3.888, 0.28, 6.268], [4.923, 3.544, 5.689], [3.276, 8.65, 9.15], [9.679, 10.195, 7.544], [4.936, 9.291, 17.932], [3.641, 2.583, 21.744], [0.915, 2.575, 21.939], [5.045, 7.824, 22.234], [3.673, 0.826, 23.695], [8.925, 0.827, 23.695], [7.573, 4.393, 16.87], [7.418, 9.245, 18.016], [0.909, 6.071, 21.943], [8.919, 4.326, 23.71], [10.423, 7.619, 20.15], [3.91, 4.92, 15.146], [1.135, 5.679, 14.399], [2.179, 6.482, 17.197], [10.292, 4.322, 22.234], [3.669, 4.323, 23.704], [1.234, 0.82, 23.754], [5.06, 3.31, 13.304], [3.633, 6.069, 21.747], [10.422, 9.266, 17.307], [8.882, 6.069, 21.749], [8.937, 6.249, 19.636], [8.892, 2.585, 21.748], [0.916, 9.57, 21.935], [10.174, 0.565, 20.186], [2.295, 0.607, 19.527], [2.383, 2.574, 23.326], [8.922, 7.822, 23.7], [2.69, 10.112, 16.729], [6.481, 7.829, 23.764], [0.732, 0.467, 18.112], [10.895, 5.653, 16.281], [4.906, 3.685, 10.798], [10.369, 6.189, 18.184], [5.045, 4.326, 22.234], [7.634, 2.577, 23.331], [6.162, 9.574, 21.942], [1.753, 3.988, 16.239], [7.463, 1.086, 19.899], [7.731, 3.284, 18.532], [9.427, 4.412, 16.371], [4.691, 3.61, 19.607], [7.467, 6.058, 18.138], [1.231, 7.823, 23.759], [2.666, 2.705, 19.757], [6.485, 0.826, 23.756], [10.297, 7.82, 22.231], [6.478, 4.326, 23.763], [8.488, 9.955, 19.604], [5.051, 0.828, 22.23], [3.67, 7.822, 23.701], [7.629, 6.075, 23.334], [6.166, 2.578, 21.941], [5.965, 2.19, 18.854], [6.158, 6.077, 21.948], [3.784, 9.7, 19.626], [3.64, 9.573, 21.746], [1.516, 6.631, 19.238], [6.492, 9.956, 16.334], [6.614, 5.188, 11.906], [2.382, 9.57, 23.326], [7.178, 3.47, 15.132], [8.892, 9.573, 21.747], [9.32, 2.457, 19.537], [1.228, 4.321, 23.76], [10.302, 0.822, 22.229], [7.632, 9.574, 23.328], [9.778, 4.416, 20.145], [10.8, 9.707, 14.671], [2.378, 6.07, 23.33], [5.974, 1.246, 17.072], [6.229, 7.721, 18.678], [1.033, 7.598, 13.497], [2.323, 4.775, 19.382], [3.179, 2.502, 17.781], [5.571, 2.438, 15.173], [5.584, 3.664, 17.075], [2.438, 8.258, 14.983], [2.159, 10.525, 14.789], [7.767, 7.89, 20.026], [6.097, 7.778, 12.334], [2.64, 4.272, 13.714], [3.449, 8.213, 16.732], [4.843, 6.714, 17.504], [8.28, 9.434, 15.554], [3.386, 3.231, 9.543], [3.274, 1.039, 11.056], [5.322, 9.345, 13.414], [0.76, 2.522, 18.887], [9.259, 0.944, 18.066], [3.824, 4.844, 17.462], [4.955, 7.999, 20.161], [4.862, 0.894, 20.036], [10.063, 7.394, 15.472], [6.026, 0.522, 14.571], [0.833, 4.288, 12.243]]}, "run_times": ["melt and quench of 2 cells with the learned potential PET-MAD, 64 runs (168 atoms): 3,961 to 6,236 s each on 4 vCPUs (AMD EPYC, Intel Xeon).", "r²SCAN relaxation, 126 runs (168 atoms): 419 to 7,261 s each on 16 vCPUs (AMD EPYC, Intel Xeon).", "HSE06 single point, 4 runs (168 atoms): 572 to 2,660 s each on 16 vCPUs (AMD EPYC, Intel Xeon).", "r²SCAN relaxation, with no result as it passed its time limit: 21,604 s on 16 vCPUs (AMD EPYC)."]}